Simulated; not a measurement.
{"series": "Selective deposition: a molecule's loss from a layer of AcOH [acetic acid] on amorphous Al₂O₃ with 7.2 OH per nm², by each co-reactant", "what_changes": "the co-reactant", "about": "These values are gathered from the members' own records, and the series may have further members that aren't given here. A pair of members is compared in the methods that have both. The methods disagree on it if two put it in opposite orders, each by more than any stated margin, and it's otherwise too close to tell if one is within that margin. Signs are counted likewise. A percentage is null where the mean size is within the margin. Agreement between methods doesn't show that they're right.", "quantities": [{"quantity": "the energy of the fastest reaction's top, from the reactants, in eV", "methods_and_checks": ["Each member is the first loss from one small, full layer, of a molecule from its better-held half (or of the nearest pairs, for a disulfide). A molecule's going back as it came is left out of the losses by heat. Which sorts were searched depends on what lies near those molecules, such as a proton of the face's, so a difference between members may be their packings' doing. A lower path, or another reaction altogether, may exist. Plane-wave PAW DFT on slabs in the DFT code. Learned potentials proposed the structures, r²SCAN+rVV10 converged them, and any other method is a single point on those. Energies have no zero-point terms. The fastest of the searched reactions is taken for each member, by transition-state theory at 250 °C and 10 Pa, so its sort can change along the series. No rate can exceed the gas's collisions with a site. A star marks what is bound to the surface, and an amorphous face is one small patch, whose sites may not be typical. A product can fall back until its by-product leaves, or until a further step uses it up, which is assumed to take a second. An H atom that splits off an arriving molecule on a metal is assumed not to return. This method's transition states missed our check against measurements: r²SCAN+rVV10 put 18 of 19, mostly of small molecules on silicon and metals, lower against the gas than experiments do, and was off by 0.38 eV on average (76% of their mean size, or 3.7 decades in a rate at 250 °C), and rev-vdW-DF2 by 0.30 eV (59%). A second check judged r²SCAN+rVV10's mean errors by pass marks that we fixed beforehand. Its measurements are mostly of small molecules, and its desorptions mostly of weakly bound ones, near 200 K. The 55 free-energy barriers to desorption from metals were 22% off, mostly too high, which passes, but is no better than guessing one value for all (rev-vdW-DF2 was 30% off, mostly too low, and misses). Without Au and Ag r²SCAN+rVV10's error is 32%, which would miss. The 31 on bare oxides and graphite were 18% off, which passes (rev-vdW-DF2 was 29% off, and misses). The 20 prefactors of desorption were 1.5 decades off, mostly too high, which only just passes, but is no better than guessing one value for all. The 16 free-energy barriers to a first reaction on metals were 26% off, mostly too low, which misses (rev-vdW-DF2 was 26% off, mostly too low, and misses). The 14 free-energy barriers to a layer's decomposition on metals were 51% off, mostly too high, which misses, and is no better than guessing one value for all (rev-vdW-DF2 was 50% off, and misses). The worst was four times too high, in a perfect layer that left its fragments no free site, and 3 more layers gave no value. The 10 chances that a precursor reacts at a collision were 4.2 decades off, too high in 8, which misses, and is no better than guessing one value for all (rev-vdW-DF2 was 4.0 decades off, too high in 8, and misses). About half of those references are our estimates from the dose that saturates a face, whereas the calculation is for its best site. The 12 chances that H₂ or CH₄ reacts at a collision with a metal were 1.6 decades off, too high in 12, which passes (rev-vdW-DF2 was 1.0 decades off, too high in 10, and passes). The 43 full layers' densities were 27% off, which misses. On metals the outcome was right for 42 of 43 molecules that react on heating, and 18 of 27 that leave whole, which misses. Another 5 of its slowest cases hadn't ended. No rate was checked for a precursor of Mo, Ru or Hf, on a native oxide, or for any precursor on a layer. These are calculated steps on ideal slabs, and no forecast of whether or where a film grows, even where the methods agree. A rule that we built on such steps called 22 of 50 published cases of selective deposition rightly (44%), where always saying “no selectivity” gets 25."], "members": [{"member": "H₂ [hydrogen]", "note": "C₂H₃O₂* + H₂ → AcOH + H*. In r²SCAN+rVV10 its products lie 0.66 eV above that top, which can matter more to its rate. The layer is crowded, in that its weakest molecule gains 1.1 eV less than a lone one in r²SCAN+rVV10. Any one molecule's loss can relieve that, so a fast loss may only thin the layer.", "r²SCAN+rVV10": 1.25, "rev-vdW-DF2": 1.26, "optB88-vdW": 1.31, "HSE06-D3(BJ)": 1.26, "ωB97M-V": 1.43}]}, {"quantity": "the fastest reaction's barrier from the bound molecule, in eV", "methods_and_checks": ["Each member is the first loss from one small, full layer, of a molecule from its better-held half (or of the nearest pairs, for a disulfide). A molecule's going back as it came is left out of the losses by heat. Which sorts were searched depends on what lies near those molecules, such as a proton of the face's, so a difference between members may be their packings' doing. A lower path, or another reaction altogether, may exist. Plane-wave PAW DFT on slabs in the DFT code. Learned potentials proposed the structures, r²SCAN+rVV10 converged them, and any other method is a single point on those. Energies have no zero-point terms. The fastest of the searched reactions is taken for each member, by transition-state theory at 250 °C and 10 Pa, so its sort can change along the series. No rate can exceed the gas's collisions with a site. A star marks what is bound to the surface, and an amorphous face is one small patch, whose sites may not be typical. A product can fall back until its by-product leaves, or until a further step uses it up, which is assumed to take a second. An H atom that splits off an arriving molecule on a metal is assumed not to return. This method's transition states missed our check against measurements: r²SCAN+rVV10 put 18 of 19, mostly of small molecules on silicon and metals, lower against the gas than experiments do, and was off by 0.38 eV on average (76% of their mean size, or 3.7 decades in a rate at 250 °C), and rev-vdW-DF2 by 0.30 eV (59%). A second check judged r²SCAN+rVV10's mean errors by pass marks that we fixed beforehand. Its measurements are mostly of small molecules, and its desorptions mostly of weakly bound ones, near 200 K. The 55 free-energy barriers to desorption from metals were 22% off, mostly too high, which passes, but is no better than guessing one value for all (rev-vdW-DF2 was 30% off, mostly too low, and misses). Without Au and Ag r²SCAN+rVV10's error is 32%, which would miss. The 31 on bare oxides and graphite were 18% off, which passes (rev-vdW-DF2 was 29% off, and misses). The 20 prefactors of desorption were 1.5 decades off, mostly too high, which only just passes, but is no better than guessing one value for all. The 16 free-energy barriers to a first reaction on metals were 26% off, mostly too low, which misses (rev-vdW-DF2 was 26% off, mostly too low, and misses). The 14 free-energy barriers to a layer's decomposition on metals were 51% off, mostly too high, which misses, and is no better than guessing one value for all (rev-vdW-DF2 was 50% off, and misses). The worst was four times too high, in a perfect layer that left its fragments no free site, and 3 more layers gave no value. The 10 chances that a precursor reacts at a collision were 4.2 decades off, too high in 8, which misses, and is no better than guessing one value for all (rev-vdW-DF2 was 4.0 decades off, too high in 8, and misses). About half of those references are our estimates from the dose that saturates a face, whereas the calculation is for its best site. The 12 chances that H₂ or CH₄ reacts at a collision with a metal were 1.6 decades off, too high in 12, which passes (rev-vdW-DF2 was 1.0 decades off, too high in 10, and passes). The 43 full layers' densities were 27% off, which misses. On metals the outcome was right for 42 of 43 molecules that react on heating, and 18 of 27 that leave whole, which misses. Another 5 of its slowest cases hadn't ended. No rate was checked for a precursor of Mo, Ru or Hf, on a native oxide, or for any precursor on a layer. These are calculated steps on ideal slabs, and no forecast of whether or where a film grows, even where the methods agree. A rule that we built on such steps called 22 of 50 published cases of selective deposition rightly (44%), where always saying “no selectivity” gets 25."], "members": [{"member": "H₂ [hydrogen]", "note": "C₂H₃O₂* + H₂ → AcOH + H*. In r²SCAN+rVV10 its products lie 0.66 eV above that top, which can matter more to its rate. The layer is crowded, in that its weakest molecule gains 1.1 eV less than a lone one in r²SCAN+rVV10. Any one molecule's loss can relieve that, so a fast loss may only thin the layer.", "r²SCAN+rVV10": 1.35, "rev-vdW-DF2": 1.35, "optB88-vdW": 1.43, "HSE06-D3(BJ)": 1.36, "ωB97M-V": 1.54}]}, {"quantity": "the fastest reaction's effective free-energy barrier G at 250 °C and 10 Pa, in eV, such that its rate for a site is (kT/h) exp(−G/kT)", "methods_and_checks": ["Each member is the first loss from one small, full layer, of a molecule from its better-held half (or of the nearest pairs, for a disulfide). A molecule's going back as it came is left out of the losses by heat. Which sorts were searched depends on what lies near those molecules, such as a proton of the face's, so a difference between members may be their packings' doing. A lower path, or another reaction altogether, may exist. Plane-wave PAW DFT on slabs in the DFT code. Learned potentials proposed the structures, r²SCAN+rVV10 converged them, and any other method is a single point on those. Energies have no zero-point terms. The fastest of the searched reactions is taken for each member, by transition-state theory at 250 °C and 10 Pa, so its sort can change along the series. No rate can exceed the gas's collisions with a site. A star marks what is bound to the surface, and an amorphous face is one small patch, whose sites may not be typical. A product can fall back until its by-product leaves, or until a further step uses it up, which is assumed to take a second. An H atom that splits off an arriving molecule on a metal is assumed not to return. This method's transition states missed our check against measurements: r²SCAN+rVV10 put 18 of 19, mostly of small molecules on silicon and metals, lower against the gas than experiments do, and was off by 0.38 eV on average (76% of their mean size, or 3.7 decades in a rate at 250 °C), and rev-vdW-DF2 by 0.30 eV (59%). A second check judged r²SCAN+rVV10's mean errors by pass marks that we fixed beforehand. Its measurements are mostly of small molecules, and its desorptions mostly of weakly bound ones, near 200 K. The 55 free-energy barriers to desorption from metals were 22% off, mostly too high, which passes, but is no better than guessing one value for all (rev-vdW-DF2 was 30% off, mostly too low, and misses). Without Au and Ag r²SCAN+rVV10's error is 32%, which would miss. The 31 on bare oxides and graphite were 18% off, which passes (rev-vdW-DF2 was 29% off, and misses). The 20 prefactors of desorption were 1.5 decades off, mostly too high, which only just passes, but is no better than guessing one value for all. The 16 free-energy barriers to a first reaction on metals were 26% off, mostly too low, which misses (rev-vdW-DF2 was 26% off, mostly too low, and misses). The 14 free-energy barriers to a layer's decomposition on metals were 51% off, mostly too high, which misses, and is no better than guessing one value for all (rev-vdW-DF2 was 50% off, and misses). The worst was four times too high, in a perfect layer that left its fragments no free site, and 3 more layers gave no value. The 10 chances that a precursor reacts at a collision were 4.2 decades off, too high in 8, which misses, and is no better than guessing one value for all (rev-vdW-DF2 was 4.0 decades off, too high in 8, and misses). About half of those references are our estimates from the dose that saturates a face, whereas the calculation is for its best site. The 12 chances that H₂ or CH₄ reacts at a collision with a metal were 1.6 decades off, too high in 12, which passes (rev-vdW-DF2 was 1.0 decades off, too high in 10, and passes). The 43 full layers' densities were 27% off, which misses. On metals the outcome was right for 42 of 43 molecules that react on heating, and 18 of 27 that leave whole, which misses. Another 5 of its slowest cases hadn't ended. No rate was checked for a precursor of Mo, Ru or Hf, on a native oxide, or for any precursor on a layer. These are calculated steps on ideal slabs, and no forecast of whether or where a film grows, even where the methods agree. A rule that we built on such steps called 22 of 50 published cases of selective deposition rightly (44%), where always saying “no selectivity” gets 25."], "members": [{"member": "H₂ [hydrogen]", "note": "C₂H₃O₂* + H₂ → AcOH + H*. In r²SCAN+rVV10 its products lie 0.66 eV above that top, which can matter more to its rate. In r²SCAN+rVV10 that rate is 10^-11.7 s⁻¹. The layer is crowded, in that its weakest molecule gains 1.1 eV less than a lone one in r²SCAN+rVV10. Any one molecule's loss can relieve that, so a fast loss may only thin the layer.", "r²SCAN+rVV10": 2.56, "rev-vdW-DF2": 2.47, "optB88-vdW": 2.57, "HSE06-D3(BJ)": 2.45, "ωB97M-V": 2.61}]}]}